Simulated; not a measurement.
{"material": "amorphous C₈₉H₁₁ at 3.221 g/cm³", "nominal_atomic_percent": {"C": 89.0, "H": 11.0}, "how_its_cells_were_made": "Learned potentials (NEPs) cooled 6 melts of about 109 atoms (starting temperature 4000 K) at 35 to 560 K/ps, at the stated density. Of several coolings of each, the amorphous one of lowest energy was annealed by the learned potential PET-MAD. The amorphous ones were 6 from NEP89. VASP, in r²SCAN+rVV10 without spin, then relaxed each glass's atoms at 0 K. Springs hindered gas molecules from forming while it was hot. The density is an input. So fast a quench leaves far more dangling bonds than a real film has, and the composition may really crystallise or unmix.", "cell": "Number 3 of 6. One cell's values scatter about the glass's.", "atoms_in_the_cell": {"C": 97, "H": 12}, "structure": {"method": "A learned potential's quench, last relaxed in r²SCAN+rVV10 by our DFT code.", "cubic_cell_side_angstrom": 8.466, "positions_angstrom": {"C": [[1.81, 6.76, 1.05], [5.52, 6.26, 1.99], [0.9, 7.52, 3.06], [4.04, 1.78, 6.79], [4.56, 6.2, 7.67], [3.63, 1.77, 5.46], [5.67, 0.27, 1.75], [4.54, 5.45, 4.12], [1.3, 2.18, 4.05], [6.9, 4.94, 3.29], [0.49, 5.85, 7.59], [7.09, 8.34, 1.98], [7.97, 0.52, 4.65], [4.73, 6.68, 3.32], [5.29, 7.43, 1.07], [5.07, 3.93, 6.31], [0.29, 7.37, 7.2], [3.7, 4.2, 5.88], [1.7, 1.55, 2.95], [5.83, 0.39, 7.9], [8.05, 5.32, 0.21], [1.0, 4.97, 2.75], [0.91, 0.43, 2.28], [5.33, 2.82, 2.94], [5.8, 8.04, 5.28], [3.85, 6.66, 6.41], [7.93, 6.27, 1.35], [6.22, 3.91, 2.44], [1.13, 6.15, 5.48], [0.74, 5.09, 6.35], [1.91, 3.47, 4.6], [4.44, 8.03, 5.92], [8.06, 1.11, 8.06], [1.95, 8.44, 5.14], [3.32, 8.17, 8.04], [1.88, 1.68, 7.85], [4.03, 7.14, 0.41], [8.21, 7.56, 3.97], [0.15, 8.23, 8.46], [1.48, 7.46, 6.25], [2.59, 7.11, 7.15], [0.64, 1.86, 7.44], [6.89, 6.15, 2.44], [2.76, 4.09, 0.92], [6.53, 2.27, 6.69], [6.91, 0.24, 5.7], [3.66, 4.98, 1.76], [3.33, 1.53, 1.21], [7.31, 3.07, 5.97], [2.26, 5.94, 4.6], [2.14, 4.74, 3.71], [7.17, 3.37, 1.2], [6.18, 4.11, 5.47], [3.76, 0.45, 3.38], [8.33, 6.25, 4.7], [5.94, 4.92, 4.41], [6.72, 5.04, 8.01], [3.41, 7.42, 2.96], [5.89, 1.37, 0.63], [2.16, 7.29, 3.85], [5.93, 1.7, 3.68], [3.58, 2.8, 0.47], [6.27, 7.49, 8.45], [6.03, 6.3, 7.59], [5.13, 2.82, 0.12], [0.36, 2.57, 6.18], [7.41, 1.53, 3.55], [4.42, 0.38, 7.22], [7.03, 7.43, 3.15], [7.33, 1.84, 0.92], [3.6, 5.63, 5.31], [1.21, 3.95, 1.62], [5.99, 4.07, 0.44], [3.87, 3.05, 3.36], [7.89, 1.05, 2.19], [1.37, 8.3, 0.91], [2.53, 4.73, 8.12], [5.72, 7.7, 3.85], [0.81, 6.34, 2.06], [3.18, 6.61, 1.56], [3.0, 2.53, 7.57], [8.29, 4.95, 3.77], [7.54, 7.59, 0.77], [0.77, 1.27, 5.07], [1.3, 3.77, 6.01], [0.01, 4.0, 0.71], [3.45, 0.44, 4.95], [3.38, 3.03, 4.83], [3.53, 4.53, 3.15], [5.23, 2.74, 7.07], [5.22, 4.85, 1.55], [1.95, 6.05, 8.13], [3.11, 1.73, 2.67], [5.22, 0.5, 3.17], [2.67, 3.86, 6.97], [6.9, 0.93, 7.05], [2.41, 0.68, 0.32]], "H": [[7.84, 7.45, 6.66], [7.83, 2.51, 3.77], [4.26, 5.17, 7.85], [5.7, 1.83, 4.73], [1.2, 2.95, 2.02], [7.07, 4.54, 7.13], [7.49, 6.12, 5.36], [4.21, 0.97, 1.14], [6.29, 6.47, 6.56], [0.25, 3.42, 8.29], [5.12, 2.4, 1.99], [8.42, 4.12, 4.44]]}}, "density": {"method": "It's an input.", "g_per_cm3": 3.22}, "pressure": {"method": "The static pressure at that density, in r²SCAN+rVV10 by our DFT code.", "known_error": "It was within 1.5 GPa of VASP's in 19 films. It depends on the quench, and isn't a prediction of a deposited film's stress.", "caution": "Some of these results are doubtful; see the notes after them.", "gpa": 20.4, "notes_on_the_results": {"caution": ["At this density the quenched network is strongly compressed, so the values below aren't those of a film that is free of stress."]}}, "thermal_conductivity": {"method": "Calculated by the harmonic theory of Allen and Feldman, in r²SCAN+rVV10 without spin, by our plane-wave PAW DFT code. That relaxed the cell's atoms again at its volume, to 0.003 eV/Å, and found its force constants by perturbation theory, at 500 eV and the k-point (¼, ¼, ¼). They were interpolated to 4×4×4 wavevectors. The long-ranged forces of the Born charges are left out in this cell, where the filled and empty levels at that k-point, which may be a defect's, lie within 0.5 eV, and the levels there are smeared by 0.05 eV. A mode's diffusivity sums its couplings to the others by the heat flux, and we gave that sum's delta function a Gaussian's standard deviation of 3.1 meV, which is four spacings of the lower half of the modes. The modes have Bose–Einstein statistics, and the structure is frozen at every temperature. Anharmonicity, the long free paths of sound waves, any electrons' heat and a film's interfaces are left out.", "known_error": "It failed its check, and can read far too low. For 17 films of silicon nitride, silicon and carbon at room temperature, it gave a median 0.7 of the measured value, and 0.4 to 1.0 for eight in ten. It told them apart no better than one constant does. Hydrogenated silicon came out at a third of the measured value, and a bulk diamond-like carbon at under a tenth. Three carbon films read 0.8 to 1.5 at room temperature, and 0.4 to 0.9 at 100 K.", "cautions": ["Some of these results are doubtful; see the notes after them."], "at_300_k_w_per_m_k": 2.42, "along_x_y_and_z_at_300_k_w_per_m_k": [2.63, 2.25, 2.37], "by_temperature_w_per_m_k": {"100 K": 0.479, "150 K": 0.974, "200 K": 1.49, "250 K": 1.98, "300 K": 2.42, "400 K": 3.09, "500 K": 3.55, "600 K": 3.87}, "notes_on_the_results": {"cautions": ["In this cell, halving or doubling the Gaussian changes the value at 300 K by 21%.", "In this cell, halving or doubling the Gaussian changes the value at 100 K by 57%."]}}, "run_times": ["r²SCAN+rVV10 relaxation, perturbation theory and Allen–Feldman sums in our DFT code (109 atoms): 281 s on 16 vCPUs (AMD EPYC)."]}